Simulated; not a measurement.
{"formula": "Cd4ZnTe5", "space_group": "R3m", "property": "point defect", "of": {"defect": "Li on Zn's site"}, "method": {"name": "HSE06 supercell at one k-point, with the atoms held where r²SCAN+rVV10 left them after a search in PBEsol, and corrected for its size", "program": "VASP 6.6.1, with our DFT code for the band gap and the permittivities, and pydefect 0.10.1 for the correction", "known_error": "Only two deep acceptors' levels were checked, which were 0.06 and 0.13 eV deeper than measured."}, "notes": ["Charges from +1 to −1 were calculated, in a supercell of 70 atoms whose images lie 12.0 Å apart. There, at one mean-value k-point, away from Γ, VASP relaxed ten defect structures with PBEsol, and then, with r²SCAN+rVV10, the best at each charge that the defect held. A relaxation stops, often at its first step in the second functional, once it is predicted to gain under 4 meV more in the first or 8 meV in the second, and that gain is counted. One that runs out of steps may have up to 50 meV left. The size correction (after Kumagai and Oba) uses a static permittivity of 10.5 to 10.7 by axis.", "Only the nearest neighbours are listed, so longer bonds may be left out.", "A shallow level's depth isn't the hybrid's own, since the model takes its mass and permittivity from the study in r²SCAN.", "The remaining notes are on the crystal's structure and ground state.", "Without spin–orbit coupling, a narrow gap in r²SCAN+rVV10 of a compound of Sb, Te, Hg or Tl can be too wide as well as too narrow.", "With spin–orbit coupling a gap in r²SCAN+rVV10 is usually too narrow, so it needn't be nearer the real one than the gap without."], "caution": "Some of these results are doubtful; see the notes after them.", "structure": {"cell": {"a": 4.543, "c": 55.94}, "sites": [["Cd", "3a", 0, 0, 0], ["Cd", "3a", 0, 0, 0.1969], ["Cd", "3a", 0, 0, 0.4015], ["Cd", "3a", 0, 0, 0.5985], ["Zn", "3a", 0, 0, 0.7997], ["Te", "3a", 0, 0, 0.1465], ["Te", "3a", 0, 0, 0.3512], ["Te", "3a", 0, 0, 0.5482], ["Te", "3a", 0, 0, 0.7526], ["Te", "3a", 0, 0, 0.9497]], "relaxed_in": "r²SCAN+rVV10", "starting_structure": "a calculated one from the Alexandria database"}, "values": {"host_band_gap_eV": 1.57, "stable_charges": [0, -1], "transition_levels": [{"charges": "0/-1", "above_valence_band_eV": 0.06, "below_conduction_band_eV": 1.51, "kind": "shallow acceptor"}]}, "ground_state": {"method": "r²SCAN+rVV10", "program": "our DFT code", "energy_above_hull_meV_per_atom": 14, "magnetic_order": "none"}, "notes_on_the_results": {"notes": ["VASP then ran HSE06 on three of the defect's structures and on the perfect cell, with the atoms held. Those are the states that were stable in r²SCAN or might become so, and the hybrid hasn't tested any other charge. The valence-band top is the perfect cell's highest level, moved by r²SCAN's step from its k-point to the true top, and the gap of 1.6 eV is HSE06's by our DFT code. These values leave out spin–orbit coupling, which narrows the ground state's gap by 0.26 eV.", "As the Fermi level rises through the gap, the defect's charge goes from 0 to −1. (0/−1) is shallow: no deeper state of its hole was found, and a hydrogen-like model with a calculated band mass of 0.53 free-electron masses binds it by roughly 0.064 eV. No positive state was found to be stable in the gap (though the crossing (+1/−1) lies only 0.06 eV inside the valence band).", "Counting from the valence-band top, the study from r²SCAN+rVV10's energies, in the same gap, has (0/−1) shallow, about 0.064 eV from the valence-band top by a hydrogen-like model.", "At a charge of −1, it has 4 Te at 2.72 to 2.83 Å, where Zn had 4 Te at 2.64 to 2.73 Å.", "In HSE06 some of the charge is in a band at a charge of 0, so that state is left out.", "These further numbers aren't settled. A state at a charge of 0 isn't counted, since some of the charge is in a band. If it is counted, then by HSE06's own states, at +1, 0 and −1, (0/−1) lies 0.06 eV above the valence-band top. The energy of so spread a hole depends on the cell. At its one k-point, the perfect crystal's highest filled level lies 0.13 eV below the valence-band top, and the hole gains up to 0.06 eV by exchange with itself."]}, "run_times": {"this_property": ["Our DFT code, r²SCAN single point, 2 runs (10 atoms): 5 s (25 k-points) and 25 s (128 k-points) on 4 vCPUs.", "Our DFT code, r²SCAN single point with band energies (10 atoms, 25 k-points, bands at 35 k-points): 5 s on 16 vCPUs (AMD EPYC).", "Our DFT code, r²SCAN single point with band energies, 2 runs (10 atoms): 9 s (64 k-points, bands at 4 k-points) and 12 s (25 k-points, bands at 7 k-points) on 4 vCPUs (Intel Xeon 6975P-C).", "Our DFT code, HSE06 single point with band energies (10 atoms, 49 k-points, bands at 1 k-point): 85 s on 16 vCPUs (AMD EPYC).", "Our DFT code, r²SCAN DFPT Γ-point phonons, permittivity and Born charges with their ground state (10 atoms, 100 k-points, 200-point k-mesh for the density and further k-points of its own for the field's response): 9 s on one H100 GPU.", "pydefect, finite-size charge corrections, 12 runs: 2 to 3 s each on 4 vCPUs, summing to 31 s.", "Its runs, timed or not, include those on the perfect crystal, and the semilocal search for the defect's structures."]}}